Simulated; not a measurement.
{"formula": "TaIrGa", "space_group": "P-62m", "property": "phonon-limited electrical resistivity", "method": {"name": "Harmonic phonons and their coupling to the electrons by linear response in PBEsol, with spin–orbit coupling, and then the Boltzmann equation, whose result our own script scales to the converged plasma energy", "program": "dft", "known_error": "In our tests on 16 heavy metals it gave 0.6 to 1.3 times the measured resistivities, and typically 0.85 times."}, "notes": ["The mesh of phonons stands for a supercell 12 Å wide. The electrons' smearing of 0.4 eV, with which the phonons were calculated, can hide a weak charge-density wave. For the sums over the Fermi surface, the phonons and their coupling were interpolated onto a much denser mesh.", "The resistivity that is given without an axis is the inverse of the conductivity's mean over directions, the mean free path is a mean too, and the plasma energy a root mean square.", "In our tests on 19 superconductors, which were without spin–orbit coupling, λ in PBEsol missed the value inferred from experiment by a factor of 1.4 on average.", "It's in PBEsol since we don't run r²SCAN's linear response with spin–orbit coupling."], "caution": "Some of these results are doubtful; see the notes after them.", "structure": {"cell": {"a": 7.414, "c": 2.913}, "sites": [["Ta", "3f", 0.3671, 0, 0], ["Ir", "1a", 0, 0, 0], ["Ir", "2d", "1/3", "2/3", 0.5], ["Ga", "3g", 0.7062, 0, 0.5]], "relaxed_in": "r²SCAN", "starting_structure": "a calculated one from the Open Quantum Materials Database"}, "values": {"resistivity_300K_microohm_cm": 55, "resistivity_by_axis_300K_microohm_cm": {"a": 77, "c": 35}, "resistivity_rise_300K_percent_per_K": 0.36, "resistivity_77K_microohm_cm": 9.3, "resistivity_of_8nm_wire_along_best_of_three_axes_300K_microohm_cm": 40, "current_weighted_mean_free_path_300K_nm": 4.8, "drude_lifetime_300K_fs": 8.8, "electronic_thermal_conductivity_by_wiedemann_franz_300K_W_per_m_K": 13, "plasma_energy_eV": 3.2, "plasma_energy_by_axis_eV": {"a": 2.4, "c": 4.3}, "root_mean_square_fermi_speed_1e6_m_per_s": 0.4, "states_of_both_spins_at_fermi_level_per_eV_per_atom": 0.38, "electron_phonon_coupling_lambda": 0.46, "transport_electron_phonon_coupling": 0.52, "phonon_energy_below_which_half_of_the_transport_coupling_lies_meV": 15, "phonon_energy_below_which_half_of_the_resistivity_at_77K_lies_meV": 14}, "ground_state": {"method": "r²SCAN", "program": "dft", "energy_above_hull_meV_per_atom": 0, "magnetic_order": "none"}, "notes_on_the_results": {"notes": ["The values aren't for the structure given, but for the one to which it relaxes again in PBEsol without spin–orbit coupling, where its volume is 1.2% smaller.", "In μΩ cm, the resistivity is 1207 times the transport coupling, λ_tr, over the square of the plasma energy in eV, times 0.97 for how fully 300 K excites the phonons, and times 0.92 for the rest: the current favours the states that scatter least, and the bands change within kT of the Fermi level. The rise with temperature and the value at 77 K are by Ziman's formula, which at 77 K lay 10 to 80% above the full Boltzmann equation in our tests.", "The wire is a square one along c, the best of three directions at right angles, whose walls scatter every electron diffusely. Wires in other directions may differ: in our two tests on cubic metals, they gave up to 7% more in NiAl, and about twice as much in ReO₃.", "The mean free path isn't scaled to the converged plasma energy, and its convergence with the mesh for the Fermi surface wasn't checked. With an eighth of the points on the mesh for the Fermi surface, the resistivity comes out 1% lower, and changes by up to 3% along single directions, and the wire's differs by 3%. The full mesh's density of states is within 3% of the converged one. The phonons' own mesh wasn't refined."]}, "run_times": {"this_property": ["PBEsol single point, 2 runs (9 atoms): 8 s (72 k-points) and 18 s (833 k-points) on 4 vCPUs (Intel Xeon).", "PBEsol relaxation (9 atoms, 325 k-points, 6 steps): 16 s on 4 vCPUs (Intel Xeon).", "PBEsol+SOC DFPT electron–phonon coupling with its ground state, Boltzmann resistivity and Eliashberg equations (9 atoms, 432 k-points, 16-point q-mesh, 5,488-point fine k- and q-mesh): 48 min on 60 vCPUs (Intel Xeon).", "Together these used 48 vCPU-hours."]}}